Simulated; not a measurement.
{"series": "Ir adatoms on Ag(111), under strain", "what_changes": "the biaxial strain", "about": "These values are gathered from the members' own records, and the series may have further members that aren't given here. A pair of members is compared in the methods that have both. The methods disagree on it if two put it in opposite orders, each by more than any stated margin, and it's otherwise too close to tell if one is within that margin. Signs are counted likewise. A percentage is null where the mean size is within the margin. Agreement between methods doesn't show that they're right.", "quantities": [{"quantity": "barrier for hopping, in the easiest direction, in eV", "methods_and_checks": [{"for": ["3% of biaxial compression", "1.5% of biaxial compression", "1.5% of biaxial tension", "3% of biaxial tension"], "about": "Plane-wave PAW in the DFT code. Sites and paths were searched on a learned potential that was corrected to each member's first method, and were converged in every semilocal one, while any hybrid's values are single points. A barrier for hopping is the highest saddle on the lowest route that was found from the adatom's lowest site to a copy of it, less that site's energy. On flat faces, mostly of metals, r²SCAN+rVV10's barriers have a median error of 26% against 87 measurements, which misses our mark of 20%. No strained, capped, alloyed or partly covered metal was among them."}, {"for": ["no strain"], "about": "Plane-wave PAW in the DFT code. Sites and paths were searched on a learned potential that was corrected to each member's first method, and were converged in every semilocal one, while any hybrid's values are single points. A barrier for hopping is the highest saddle on the lowest route that was found from the adatom's lowest site to a copy of it, less that site's energy. On flat faces, mostly of metals, r²SCAN+rVV10's barriers have a median error of 26% against 87 measurements, which misses our mark of 20%."}], "members": [{"member": "3% of biaxial compression", "note": "Its own record lists a doubt.", "r²SCAN+rVV10": 0.046, "PBEsol": 0.096, "RPBE": 0.096}, {"member": "1.5% of biaxial compression", "note": "Its own record lists a doubt.", "r²SCAN+rVV10": 0.029, "PBEsol": 0.067, "RPBE": 0.068}, {"member": "no strain", "r²SCAN+rVV10": 0.035, "PBEsol": 0.009, "RPBE": 0.005}, {"member": "1.5% of biaxial tension", "note": "Its own record lists a doubt.", "r²SCAN+rVV10": 0.038, "PBEsol": 0.064, "RPBE": 0.064}, {"member": "3% of biaxial tension", "note": "Its own record lists a doubt.", "r²SCAN+rVV10": 0.03, "PBEsol": 0.072, "RPBE": 0.079}], "agreement": {"margin": 0.02, "all methods": {"on_each_member's_sign": {"agree": 4, "disagree": 0, "too_close_to_tell": 1}, "on_each_pair's_order": {"agree": 0, "disagree": 0, "too_close_to_tell": 10}}, "PBEsol against r²SCAN+rVV10": {"on_each_member's_sign": {"agree": 4, "disagree": 0, "too_close_to_tell": 1}, "on_each_pair's_order": {"agree": 0, "disagree": 0, "too_close_to_tell": 10}, "mean_difference": 0.026, "mean_absolute_difference_as_percent_of_the_mean_size": 102.2, "mean_absolute_difference_in_changes_between_members_as_percent_of_their_mean_size": null}, "RPBE against r²SCAN+rVV10": {"on_each_member's_sign": {"agree": 4, "disagree": 0, "too_close_to_tell": 1}, "on_each_pair's_order": {"agree": 0, "disagree": 0, "too_close_to_tell": 10}, "mean_difference": 0.0268, "mean_absolute_difference_as_percent_of_the_mean_size": 109.0, "mean_absolute_difference_in_changes_between_members_as_percent_of_their_mean_size": null}}}, {"quantity": "adsorption energy, in eV", "methods_and_checks": ["Plane-wave PAW in the DFT code. Sites and paths were searched on a learned potential that was corrected to each member's first method, and were converged in every semilocal one, while any hybrid's values are single points. An adsorption energy is from the clean slab and the free atom, and is negative where the atom binds. Against 26 measured adsorption energies of metal atoms, nearly all on metals, r²SCAN+rVV10's median error is 26% (0.53 eV; always guessing the measured median gives 15%), and it binds too strongly in 21. That misses our mark of 10%."], "members": [{"member": "3% of biaxial compression", "note": "Its own record lists a doubt.", "r²SCAN+rVV10": -3.169, "PBEsol": -3.857, "RPBE": -2.596}, {"member": "1.5% of biaxial compression", "note": "Its own record lists a doubt.", "r²SCAN+rVV10": -3.203, "PBEsol": -3.869, "RPBE": -2.59}, {"member": "no strain", "r²SCAN+rVV10": -3.283, "PBEsol": -3.865, "RPBE": -2.596}, {"member": "1.5% of biaxial tension", "note": "Its own record lists a doubt.", "r²SCAN+rVV10": -3.328, "PBEsol": -3.903, "RPBE": -2.675}, {"member": "3% of biaxial tension", "note": "Its own record lists a doubt.", "r²SCAN+rVV10": -3.366, "PBEsol": -3.975, "RPBE": -2.775}], "agreement": {"margin": 0.02, "all methods": {"on_each_member's_sign": {"agree": 5, "disagree": 0}, "on_each_pair's_order": {"agree": 7, "disagree": 0, "too_close_to_tell": 3}}, "PBEsol against r²SCAN+rVV10": {"on_each_member's_sign": {"agree": 5, "disagree": 0}, "on_each_pair's_order": {"agree": 7, "disagree": 0, "too_close_to_tell": 3}, "mean_difference": -0.624, "mean_absolute_difference_as_percent_of_the_mean_size": 19.1, "mean_absolute_difference_in_changes_between_members_as_percent_of_their_mean_size": 59.7}, "RPBE against r²SCAN+rVV10": {"on_each_member's_sign": {"agree": 5, "disagree": 0}, "on_each_pair's_order": {"agree": 7, "disagree": 0, "too_close_to_tell": 3}, "mean_difference": 0.623, "mean_absolute_difference_as_percent_of_the_mean_size": 19.1, "mean_absolute_difference_in_changes_between_members_as_percent_of_their_mean_size": 55.9}}}, {"quantity": "barrier for exchange with a surface atom, in eV", "methods_and_checks": ["Plane-wave PAW in the DFT code. Sites and paths were searched on a learned potential that was corrected to each member's first method, and were converged in every semilocal one, while any hybrid's values are single points. In an exchange the adatom takes a surface atom's place, and that atom becomes the adatom. On flat faces, mostly of metals, r²SCAN+rVV10's barriers have a median error of 26% against 87 measurements, which misses our mark of 20%. No strained, capped, alloyed or partly covered metal was among them."], "members": [{"member": "1.5% of biaxial tension", "note": "Its own record lists a doubt.", "RPBE": 0.58}, {"member": "3% of biaxial tension", "note": "Its own record lists a doubt.", "RPBE": 0.153}]}]}